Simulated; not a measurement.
{"formula": "C15H11ClO4", "space_group": "P2_1", "property": "Bader charges", "method": {"name": "r²SCAN+rVV10, with Bader's analysis of the density", "program": "our DFT code", "known_error": "In our tests on over 100 crystals, our DFT code's and VASP's mean charges of an element differed by 0.01 e in the median, and by about 0.3 e at most, in perchlorates, where our DFT code's match a calculation with all the electrons."}, "notes": ["Sites are numbered by element in the order of the structure's list, and are given only where an element's atoms differ by 0.05 e or more.", "A Bader charge is not an oxidation state: in a salt it's usually smaller, and in an alloy it also counts how the atoms share the space.", "Our own script averages the atoms' charges, and gives any maximum of the density on a bond between two like atoms of a non-metal or metalloid to those atoms.", "The remaining notes are on the crystal's structure and ground state.", "In a crystal of molecules, the gap in r²SCAN+rVV10 was typically 35 to 45% narrower than by G₀W₀ in our tests."], "values": {"mean_charges_e": {"C": 0.23, "H": 0.14, "O": -1.2, "Cl": -0.23}, "charges_of_unlike_sites_e": {"C1": -0.03, "C2": 1.59, "C3": 0.0, "C4": -0.03, "C5": -0.02, "C6": 0.03, "C7": 1.04, "C8": 0.55, "C9": -0.02, "C10": -0.03, "C11": 0.0, "C12": 0.43, "C13": 0.04, "C14": 0.02, "C15": -0.04, "H1": 0.1, "H2": 0.1, "H3": 0.07, "H4": 0.09, "H5": 0.65, "H6": 0.09, "H7": 0.08, "H8": 0.08, "H9": 0.07, "H10": 0.07, "H11": 0.11, "O1": -1.18, "O2": -1.27, "O3": -1.15, "O4": -1.22}, "mean_basin_volumes_Å3": {"C": 9.7, "H": 5.6, "O": 16.4, "Cl": 31.1}}, "structure": {"cell": {"a": 5.386, "b": 8.043, "c": 14.324, "beta": 95.93}, "sites": [["C", "2a", -0.0033, 0, 0.1333], ["C", "2a", 0.0476, 0.9633, 0.8395], ["C", "2a", 0.0419, 0.2986, 0.1369], ["C", "2a", 0.083, 0.6543, 0.8397], ["C", "2a", 0.0919, 0.4621, 0.6003], ["C", "2a", 0.1567, 0.6195, 0.5724], ["C", "2a", 0.1728, 0.2021, 0.6906], ["C", "2a", 0.2072, 0.9875, 0.0842], ["C", "2a", 0.2494, 0.285, 0.0861], ["C", "2a", 0.256, 0.3674, 0.6608], ["C", "2a", 0.3323, 0.1311, 0.0602], ["C", "2a", 0.3455, 0.1117, 0.7648], ["C", "2a", 0.3898, 0.6824, 0.6058], ["C", "2a", 0.4441, 0.0917, 0.3332], ["C", "2a", 0.4891, 0.4336, 0.6935], ["H", "2a", 0.0891, 0.9109, 0.424], ["H", "2a", 0.03, 0.692, 0.525], ["H", "2a", 0.1009, 0.3878, 0.8502], ["H", "2a", 0.2448, 0.6638, 0.8012], ["H", "2a", 0.1942, 0.7492, 0.0799], ["H", "2a", 0.265, 0.1442, 0.3076], ["H", "2a", 0.3455, 0.3961, 0.0668], ["H", "2a", 0.3834, 0.1899, 0.8272], ["H", "2a", 0.3779, 0.8626, 0.2606], ["H", "2a", 0.4942, 0.1203, 0.0218], ["H", "2a", 0.5229, 0.0831, 0.7377], ["O", "2a", 0.0254, 0.6411, 0.3405], ["O", "2a", 0.0374, 0.5955, 0.1359], ["O", "2a", 0.2444, 0.9566, 0.7891], ["O", "2a", 0.2976, 0.8398, 0.0594], ["Cl", "2a", 0.4811, 0.8767, 0.57]], "relaxed_in": "r²SCAN+rVV10", "starting_structure": "a measured one from the Crystallography Open Database"}, "ground_state": {"method": "r²SCAN+rVV10", "program": "our DFT code", "energy_above_hull_meV_per_atom": 235, "magnetic_order": "none"}, "notes_on_the_results": {"notes": ["The remaining notes are on the crystal's structure and ground state.", "Its volume ends 7% smaller than in the measured structure from which it began. The calculation leaves out thermal and zero-point expansion."]}, "run_times": {"this_property": ["Our DFT code, r²SCAN+rVV10 single point with Bader charges (62 atoms, 60 k-points): 41 s on 16 vCPUs (AMD EPYC)."]}}